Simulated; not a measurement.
{"formula": "FeIr2", "space_group": "I4/mmm", "property": "altermagnetism and spin splitting", "method": {"name": "r²SCAN", "program": "dft", "known_error": "Its classing of a given order agreed with a second analysis for all 137 antiferromagnets in our tests, so it is as sure as the calculated order and structure."}, "notes": ["In the calculated order, spins are opposed in all of the Fe–Fe pairs at 2.72 Å and in none at 3.85 Å. The real crystal's pattern can be another.", "The values leave out spin–orbit coupling.", "The remaining notes are on the crystal's structure and ground state.", "r²SCAN puts the magnetic metals Cr, Fe and Co too low in energy beside many of their compounds, so one that has been made can seem unstable, most of all where that element is among its competing phases.", "r²SCAN can give a metal moments that are too large, or that the real one lacks, and can choose the wrong order."], "values": {"is_altermagnet": false, "largest_spin_moment_within_a_sphere_μB": 3.0}, "structure": {"cell": {"a": 2.722, "c": 10.957}, "sites": [["Fe", "2a", 0, 0, 0], ["Ir", "4e", 0, 0, 0.3379]], "relaxed_in": "r²SCAN", "starting_structure": "a calculated one from the Alexandria database"}, "ground_state": {"method": "r²SCAN", "program": "dft", "energy_above_hull_meV_per_atom": 70, "magnetic_order": "antiferromagnetic"}, "notes_on_the_results": {"notes": ["It isn't an altermagnet, since a translation takes one spin's atoms to the other's, which makes the two spins' bands the same at every k-point. None of the orders that were searched is one.", "The remaining notes are on the crystal's structure and ground state.", "Another structure of this formula, one from Alexandria in space group C2/m, lies 20 meV per atom below the crystal."]}}